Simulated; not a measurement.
{"formula": "Cr3Si", "space_group": "Pm-3n", "property": "magnetocrystalline anisotropy and orbital moments", "method": {"name": "r²SCAN with spin–orbit coupling, in the projected form, by second variation, summed by tetrahedra, without the spins' canting", "program": "dft", "known_error": "On 20 ferromagnetic metals in our tests, given their measured structures and orders, it had the measured easy direction for 16 and the anisotropy constant within a factor of two for 10, but another order can reverse its sign. r²SCAN has no unique form for spins that can tilt. On 60 random magnets with small cells, in the DFT code but with smearing, older PAW data and coarser k-meshes, the spin–orbit part in its multicollinear form, which we trust less, differed from the projected form's by a median of 21%, and had the other sign for 6."}, "notes": ["The anisotropy is for 0 K, and includes the dipolar energy. We haven't tested the orbital moments against measurements.", "The remaining notes are on the crystal's structure and ground state.", "r²SCAN can give a metal moments that are too large, or that the real one lacks, and can choose the wrong order."], "caution": "The crystal's structure or ground state is in some doubt; see the notes after the results.", "values": {"anisotropy_constant_MJ_per_m3": 0.07, "anisotropy_energy_meV_per_magnetic_atom": 0.0067, "easy_axis": "[1 −1 −1]", "direction_is_clear_of_the_k_point_error": false, "orbital_moments_μB": {"spins along [1 −1 −1]": {"Cr": -0.003}, "spins along [110]": {"Cr": -0.001}}}, "structure": {"cell": {"a": 4.509}, "sites": [["Cr", "6c", 0.25, 0, 0.5], ["Si", "2a", 0, 0, 0]], "relaxed_in": "r²SCAN", "starting_structure": "a measured one from the Crystallography Open Database"}, "ground_state": {"method": "r²SCAN", "program": "dft", "energy_above_hull_meV_per_atom": 0, "magnetic_order": "antiferromagnetic"}, "notes_on_the_results": {"notes": ["In the calculated order, spins are opposed in all of the Cr–Cr pairs at 2.25 Å and in half at 2.76 Å. The real crystal's pattern can be another.", "Spin–orbit coupling is added to the collinear state by second variation. In r²SCAN the spin moments within atomic spheres are Cr ±1.02 μB.", "The easy axis comes out as [1 −1 −1]. Spins at right angles to it, along [110], cost 0.0067 meV per magnetic atom more, so K = 0.070 MJ/m³, to within about 0.058 from the k-points and how they are summed. K is too near its error, so which direction is easier isn't settled. The order has less symmetry than the crystal, and these directions are for one of its domains.", "In meV per magnetic atom, the energy along [110] less that along [1 −1 −1] is made of +0.0030 from spin–orbit coupling in second variation with smearing, +0.0002 from removing the smearing and +0.0034 from the dipolar fields between the atoms (without a sample's shape). Half the change in each element's spin–orbit energy is Cr +0.0026, Si +0.0005. That splits what two elements cause together equally between them, and would add up to the first part if second order were exact.", "Orbital moments are means over a site's atoms, projected on orthogonalised (Löwdin) atomic orbitals, in second variation, and positive where parallel to the atom's spin.", "The dipolar part is summed over the spin density of the run without spin–orbit coupling. It leaves out each atom's field on itself, taking an atom to be all the points that lie nearest to it. With touching spheres as the atoms, it would be +0.0030 meV per magnetic atom, in place of +0.0034.", "In its projected form, r²SCAN sees the spin density only along the direction that is being tested, so a tilt of the spins away from that direction has no exchange field. Symmetry lets the spins cant when they lie along some of these directions. The projected form leaves out the energy of that canting, which can exceed the whole anisotropy, and reverse its sign.", "The finest k-mesh has 13,500 points. The directions' energies are summed on it by tetrahedra, which have no smearing but converge more slowly with the k-mesh. The density, the spin and orbital moments and the elements' shares have a Gaussian smearing of 0.1 eV. The PAW data and the cutoff, of 528 eV, are the defaults of the DFT code.", "The remaining notes are on the crystal's structure and ground state.", "Learned potentials relaxed some other structures of this formula and put them higher, and DFT didn't calculate them, so one may still be lower.", "In its magnetic order, a distortion strains the crystal by up to 0.4%, which is averaged out in the structure that is given."]}, "run_times": {"this_property": ["r²SCAN single point (8 atoms, 500 k-points, spin-polarised): 32 s on 4 vCPUs (Intel Xeon).", "NumPy and SciPy, dipolar sum over the spin density: 4 s on 4 vCPUs (Intel Xeon).", "r²SCAN single point with force-theorem magnetic anisotropy, continued from the converged state, 2 runs (8 atoms, 500 k-points, spin-polarised): 5.2 min (4,000-point k-mesh for the non-self-consistent bands) and 10 min (13,500-point k-mesh for the non-self-consistent bands) on 4 vCPUs (Intel Xeon).", "Together these used 64 vCPU-minutes."]}}